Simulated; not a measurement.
{"formula": "MgCdTeSe", "space_group": "R3m", "property": "point defect", "of": {"defect": "N on Te's site"}, "method": {"name": "r²SCAN+rVV10 supercell at one k-point, searched from several starting structures in PBEsol, corrected for its size, and set against HSE06's band edges", "program": "VASP 6.6.1, with our DFT code for the band edges and the permittivity, and pydefect 0.10.1 for the correction", "known_error": "Twenty-four acceptors' levels were 0.26 eV from measured ones on average, and mostly too deep; formation energies were 0.5 eV off for Schottky and Frenkel pairs, nearly all in halides, and a like calculation of neutral oxygen vacancies was 0.8 eV off."}, "notes": ["Charges from +1 to −1 were calculated, in a supercell of 48 atoms whose images lie 11.7 Å apart. There, at one mean-value k-point, away from Γ, VASP relaxed eight defect structures with PBEsol, and then, with r²SCAN+rVV10, the best at each charge that the defect held. A relaxation stops, often at its first step in the second functional, once it is predicted to gain under 4 meV more in the first or 8 meV in the second, and that gain is counted. One that runs out of steps may have up to 50 meV left. The size correction (after Kumagai and Oba) uses a static permittivity of 8.5.", "Only the nearest neighbours are listed, so longer bonds may be left out.", "The remaining notes are on the crystal's structure and ground state.", "The gap in r²SCAN+rVV10 is typically 20 to 30% too narrow, by our tests.", "With spin–orbit coupling a gap in r²SCAN+rVV10 is usually too narrow, so it needn't be nearer the real one than the gap without."], "caution": "Some of these results are doubtful; see the notes after them.", "structure": {"cell": {"a": 4.409, "c": 21.656}, "sites": [["Mg", "3a", 0, 0, 0], ["Cd", "3a", 0, 0, 0.4864], ["Te", "3a", 0, 0, 0.8709], ["Se", "3a", 0, 0, 0.364]], "relaxed_in": "r²SCAN+rVV10", "starting_structure": "a calculated one from the Alexandria database"}, "values": {"host_band_gap_eV": 1.83, "stable_charges": [0, -1], "transition_levels": [{"charges": "0/-1", "above_valence_band_eV": 0.11, "below_conduction_band_eV": 1.72, "kind": "shallow acceptor"}], "formation_energy_with_fermi_level_at_valence_band_top_eV": {"0": 2.87, "-1": 2.98}, "formation_energy_with_fermi_level_in_mid_gap_eV": 2.06, "growth_for_these_energies": {"favours_the_defect": "most", "chemical_potentials_from_elements_at_0_K_eV": {"N": -1.03, "Te": -1.03}, "in_equilibrium_with": ["the phases into which the crystal would decompose, in its place", "elemental Cd", "N₂ gas at 1000 K and 1 bar", "solid CdTe from the Materials Project"]}}, "ground_state": {"method": "r²SCAN+rVV10", "program": "our DFT code", "energy_above_hull_meV_per_atom": 72, "magnetic_order": "none"}, "notes_on_the_results": {"notes": ["Aligned by the mean electrostatic potential, HSE06's valence-band top lies 0.24 eV below r²SCAN+rVV10's, and its conduction-band bottom 0.10 eV above r²SCAN+rVV10's, whose gap is 1.48 eV with the supercell's settings. These values leave out spin–orbit coupling, which narrows the ground state's gap by 0.26 eV. Unless it is said below, a deep level stays put while those edges move, so its depth changes by that edge's shift.", "The level (0/−1) is shallow: no deeper state of its hole was found by a search that began in PBEsol, and a hydrogen-like model with a calculated band mass of 0.59 free-electron masses binds it by roughly 0.11 eV.", "At a charge of −1, it has 1 Mg at 2.02 Å and 3 Cd at 2.18 Å, where Te had 3 Cd at 2.78 Å and 1 Mg at 2.80 Å, and one Mg atom has moved 0.7 Å towards the defect's site.", "These energies put the crystal 72 meV per atom above its competing phases of other formulas, so it is taken as level with them, which narrows the chemical potentials' range or fixes them.", "N₂ is taken as no richer than at 1000 K and 1 bar, and all else is at 0 K. No growth is in equilibrium with so unstable a crystal. Its own atoms' chemical potentials are on average 0.07 eV higher than those that are used, and one element's may be many times that, which would shift the formation energies, but not the levels."]}, "run_times": {"this_property": ["Our DFT code, r²SCAN single point, 2 runs (4 atoms): 7 s (108 k-points) and 10 s (338 k-points) on 4 vCPUs (AMD EPYC).", "Our DFT code, r²SCAN single point with band energies, 2 runs (4 atoms, 108 k-points): 6 s (bands at 3 k-points) and 11 s (bands at 68 k-points) on 4 vCPUs (AMD EPYC).", "Our DFT code, HSE06 single point (4 atoms, 108 k-points): 18 s on 16 vCPUs (AMD EPYC).", "Our DFT code, r²SCAN single point with band energies (4 atoms, 196 k-points, bands at 4 k-points): 11 s on 4 vCPUs (Intel Xeon Platinum 8124M).", "Our DFT code, r²SCAN DFPT Γ-point phonons, permittivity and Born charges with their ground state (4 atoms, 108 k-points, 256-point k-mesh for the density and further k-points of its own for the field's response): 78 s on 4 vCPUs (Intel Xeon 6975P-C).", "pydefect, finite-size charge corrections, 8 runs: 2 to 3 s each on 4 vCPUs, summing to 17 s.", "Its runs, timed or not, include those on the perfect crystal, and any on an element, but not those behind its hull of competing phases."]}}